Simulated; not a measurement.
{"formula": "YIrAs", "space_group": "I4_1md", "property": "plasma frequency and Fermi velocity", "method": {"name": "r²SCAN", "program": "The DFT code and BoltzTraP2 26.3.1", "known_error": "In our tests on 28 metals, its plasma frequencies missed the measured ones by 13% in the median and were mostly too high, most of all in the magnets Fe and FeSn, at 1.7 and 2.6 times the measured."}, "notes": ["BoltzTraP2 interpolated the bands from 161 irreducible k-points. The sums over the Fermi surface are at 300 K, without spin–orbit coupling. The plasma frequency is Drude's, unscreened. All electrons are taken to have one mean free path λ, which isn't calculated. Correlations that make electrons heavier are left out."], "structure": {"cell": {"a": 3.995, "c": 15.093}, "sites": [["Y", "4a", 0, 0, 0], ["Ir", "4a", 0, 0, 0.4195], ["As", "4a", 0, 0, 0.5795]], "relaxed_in": "r²SCAN", "starting_structure": "a calculated one from the Alexandria database"}, "values": {"plasma_frequency_eV": 3.4, "rms_fermi_velocity_1e5_m_per_s": 4.62, "resistivity_times_mean_free_path_1e-16_ohm_m2": 20.5, "lowest_plasma_frequency_eV": 2.22, "highest_plasma_frequency_eV": 3.86, "resistivity_times_mean_free_path_along_best_axis_1e-16_ohm_m2": 16.2, "resistivity_times_mean_free_path_along_worst_axis_1e-16_ohm_m2": 42.9}, "ground_state": {"method": "r²SCAN", "program": "dft", "energy_above_hull_meV_per_atom": 97, "magnetic_order": "none"}, "notes_on_the_results": {"notes": ["The plasma frequency is 3.86 eV in the ab plane and 2.22 along c, with a root mean square of 3.40. On their own k-mesh, these sums have 0.42 states per eV and atom at the Fermi level.", "The resistivity times λ is 16.2 × 10⁻¹⁶ Ω m² in the ab plane and 42.9 along c, with a harmonic mean of 20.5."]}, "run_times": {"this_property": ["r²SCAN single point with band energies, 2 runs (6 atoms, 400 k-points): 11 s (bands at 65 k-points) and 19 s (bands at 161 k-points) on 4 vCPUs (AMD EPYC).", "r²SCAN single point with band energies (6 atoms, 400 k-points, bands at 320 k-points): 10 s on 16 vCPUs (AMD EPYC).", "BoltzTraP2, band interpolation and Boltzmann transport, 2 runs (6 atoms, 5 bands): 3 s (65 irreducible k-points) and 4 s (161 irreducible k-points) on 4 vCPUs (Intel Xeon).", "Together these used 5.1 vCPU-minutes."]}}